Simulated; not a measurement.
{"formula": "Cr(Se2O5)(SeO4)", "space_group": "Cc", "property": "Bader charges", "method": {"name": "r²SCAN, with Bader's analysis of the density", "program": "our DFT code", "known_error": "In our tests on over 100 crystals, our DFT code's and VASP's mean charges of an element differed by 0.01 e in the median, and by about 0.3 e at most, in perchlorates, where our DFT code's match a calculation with all the electrons."}, "notes": ["Sites are numbered by element in the order of the structure's list, and are given only where an element's atoms differ by 0.05 e or more.", "A Bader charge is not an oxidation state: in a salt it's usually smaller, and in an alloy it also counts how the atoms share the space.", "Our own script averages the atoms' charges, and gives any maximum of the density on a bond between two like atoms of a non-metal or metalloid to those atoms.", "The remaining notes are on the crystal's structure and ground state.", "r²SCAN can choose the wrong magnetic order, or give one to a crystal that really has none."], "caution": "The crystal's structure or ground state is in some doubt; see the notes after the results.", "values": {"mean_charges_e": {"Cr": 2.12, "Se": 2.41, "O": -1.04}, "charges_of_unlike_sites_e": {"Se1": 2.15, "Se2": 2.92, "Se3": 2.14, "O1": -1.08, "O2": -1.05, "O3": -0.99, "O4": -1.0, "O5": -1.02, "O6": -1.02, "O7": -1.06, "O8": -1.07, "O9": -1.05}, "mean_basin_volumes_Å3": {"Cr": 6.8, "Se": 13.8, "O": 15.2}}, "structure": {"cell": {"a": 13.767, "b": 7.737, "c": 9.07, "beta": 127.82}, "sites": [["Cr", "4a", 0, 0.243, 0], ["Se", "4a", 0.0759, 0.4597, 0.7878], ["Se", "4a", 0.2496, 0.0062, 0.2571], ["Se", "4a", 0.3708, 0.478, 0.6357], ["O", "4a", 0.0579, 0.4562, 0.9554], ["O", "4a", 0.0651, 0.324, 0.2461], ["O", "4a", 0.1479, 0.1517, 0.0837], ["O", "4a", 0.1858, 0.0917, 0.832], ["O", "4a", 0.2383, 0.4378, 0.9164], ["O", "4a", 0.3111, 0.1057, 0.6855], ["O", "4a", 0.351, 0.154, 0.4206], ["O", "4a", 0.4232, 0.3286, 0.2463], ["O", "4a", 0.4509, 0.4665, 0.5519]], "relaxed_in": "r²SCAN", "starting_structure": "a calculated one from the Alexandria database"}, "ground_state": {"method": "r²SCAN", "program": "our DFT code", "energy_above_hull_meV_per_atom": 73, "magnetic_order": "ferromagnetic"}, "notes_on_the_results": {"notes": ["The basins leave out 3% of the cell, where the density is under 0.001 electrons per bohr³.", "The remaining notes are on the crystal's structure and ground state.", "Without a U, the gap in r²SCAN of a compound with moments on an open d shell can be several times too narrow."]}, "run_times": {"this_property": ["Our DFT code, r²SCAN single point with Bader charges (26 atoms, 128 k-points, spin-polarised): 1.9 min on 16 vCPUs (AMD EPYC)."]}}